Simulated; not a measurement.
{"formula": "Ca2AgAu4Zn3", "space_group": "P-4m2", "property": "optical response and colour of a metal", "method": {"name": "r²SCAN", "program": "dft", "known_error": "In our tests on 21 metals, its reflectance near 633 nm missed the measured one by 4 percentage points in the median, but by 19 to 28 in copper, TiN and AuAl₂, and in an earlier test by 38 in VN."}, "notes": ["The spectrum is that of independent particles, without local fields or spin–orbit coupling. The free electrons' damping isn't calculated, but taken as 0.1 eV. The transitions between bands are smeared by 0.1 eV, and their lifetimes, which would smooth peaks and dips, are left out.", "A reflectance is a flat surface's at normal incidence, and the colour is that of its mirror reflection in daylight. They and ε are means over polarisations. The film is free-standing and has that mean ε, and the sunlight is AM1.5G. The sphere is far smaller than the wavelength, and a value for a range is a mean over photon energy.", "r²SCAN puts the filled d bands of Au too high, so any transitions from them begin too low, in a true metal by some tenths of an eV.", "The lowest plasmon is taken as the first energy at which ε₁ rises through zero with an ε₂ under 2, or under 5 if that zero is sharp. The strongest peak of energy loss can lie far higher. Over 8 eV ε₁ often grazes zero, so the plasmon can be many eV wide, and another zero could have counted. Its energy hasn't been tested against measurement."], "structure": {"cell": {"a": 4.174, "c": 11.625}, "sites": [["Ca", "2g", 0, 0.5, 0.2523], ["Ag", "1a", 0, 0, 0], ["Au", "1c", 0.5, 0.5, 0.5], ["Au", "1d", 0, 0, 0.5], ["Au", "2g", 0, 0.5, 0.8477], ["Zn", "1b", 0.5, 0.5, 0], ["Zn", "2g", 0, 0.5, 0.6327]], "relaxed_in": "r²SCAN", "starting_structure": "a calculated one from the Alexandria database"}, "values": {"unscreened_plasma_energy_of_free_electrons_eV": 5.34, "least_unscreened_plasma_energy_over_polarisations_eV": 4.79, "polarisation_of_plasmon_and_onset": "across c", "lowest_plasmon_eV": 8.15, "interband_onset_eV": null, "reflectance_percent": {"450 nm": 68, "550 nm": 69, "633 nm": 79, "650 nm": 80}, "permittivity_at_633_nm": {"ε1": -15, "ε2": 8.3}, "interband_ε2": {"0.5 eV": 119, "0.75 eV": 65, "1 eV": 40, "1.25 eV": 23, "1.5 eV": 15, "2 eV": 7.6, "3 eV": 4.1, "5 eV": 5.4}, "plasmonic_quality_−ε1/ε2_at_633_nm": 1.8, "colour_CIELAB": {"L*": 88, "a*": 3, "b*": 3, "C*": 4}, "sunlight_absorbed_by_an_opaque_piece_percent": 22, "daylight_through_a_10_nm_film_percent": 38, "width_of_hyperbolic_range_eV": 0.0, "absorption_of_a_small_sphere_in_water_um2_per_um3": {"400 to 700 nm": 28, "700 to 1350 nm": 2.9}, "mean_interband_ε2_from_800_to_2500_nm": 46}, "ground_state": {"method": "r²SCAN", "program": "dft", "energy_above_hull_meV_per_atom": 52, "magnetic_order": "none"}, "notes_on_the_results": {"notes": ["The free electrons' plasma energy is 5.34 eV (5.6 across c and 4.8 along c). The plasmon is given for light polarised across c, where the crystal conducts best. With the transitions between bands, the lowest plasmon lies at 8.15 eV, where that polarisation's ε₁ rises through zero and ε₂, with the free electrons' part, is 1.8. By axis, the lowest plasmons are: none under 8 eV across c and 7.92 eV (a zero at 3.67 eV is too damped) along c.", "Up to 8 eV, the mean ε₂ of the transitions between bands has a local peak of 5.4 at 5.0 eV. For light polarised across c, the ε₂ of the transitions between bands is already over 1 at 0.3 eV, the lowest energy that is looked at, so no onset is given. A clear window, in which it stays under 1 just above the plasmon, is looked for only where the plasmon lies under 5 eV.", "At 633 nm, depending on the polarisation, it reflects 76% across c and 86% along c, a contrast of 9 points by the unrounded values.", "Between 0.5 and 5 eV, a small sphere of it in water absorbs with its most prominent peak at 3.26 eV, where its cross-section for each volume is 121 μm² per μm³ and ε is −3.2 + 1.7i for the polarisation that absorbs most. The sphere's plasmon needs ε₁ near −3.5 and a small ε₂.", "From 3.67 eV to 4.66 eV, ε₁ is negative for one polarisation and positive for another, and that is the widest of several such stretches. But to count as hyperbolic it has to be larger in size than ε₂ in both, and no such range is 0.05 eV wide. Within that stretch it comes nearest at 3.83 eV, where ε is −1.3 + 3.9i across c and 0.90 + 2.7i along c."]}, "run_times": {"this_property": ["r²SCAN single point with independent-particle optics (10 atoms, 288 k-points, 150 bands, k·p interpolation between the k-points): 2.1 min on 4 vCPUs (AMD EPYC)."]}}